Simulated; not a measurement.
{"formula": "BeSnAs2", "space_group": "I-42d", "property": "surface energy and band edges", "of": {"face": "(1 0 1)", "terminations": ["half a plane of Be, with As at 0.63 Å beneath it as cut", "half a plane of Be, with As at 0.36 Å beneath it as cut"]}, "method": {"name": "r²SCAN on a slab, with HSE06 for the band edges that are marked so", "program": "dft", "known_error": "We haven't tested such a face's values against measurement."}, "notes": ["The surface stress is rough: in our test on one face of a metal, it went from 0.8 to 1.9 N/m with the mesh and the thickness.", "The cut leaves half of one plane on each side, and a face that ends in a whole plane can have very different values.", "The cut breaks 8.5 Be–As (2.28 Å) and 2.8 Sn–As (2.62 Å) bonds per nm², for the two new faces together.", "The slab's two sides differ, so its energy and stress are their means, and any pair of numbers is in the order of the terminations.", "The slab is bare and stoichiometric. A learned potential (PET-OMat) chose its cut and starting positions, from which r²SCAN relaxed it, with its middle held. A reconstruction may have been missed.", "The remaining notes are on the crystal's structure and ground state.", "With spin–orbit coupling a gap in r²SCAN is usually too narrow, so it needn't be nearer the real one than the gap without."], "caution": "Some of these results are doubtful; see the notes after them.", "structure": {"cell": {"a": 5.613, "c": 11.295}, "sites": [["Be", "4a", 0, 0, 0], ["Sn", "4b", 0, 0, 0.5], ["As", "8d", 0.1974, 0.25, 0.125]], "relaxed_in": "r²SCAN", "starting_structure": "a calculated one from the Materials Project", "slab": {"atoms": 64, "thickness_A": 20.1, "surface_cell": {"a": 6.9, "b": 10.52, "gamma": 102.8}}}, "values": {"mean_surface_energy_J_per_m2": 0.98, "ionisation_energy_eV": null, "electron_affinity_eV": null, "mean_tensile_surface_stress_averaged_over_directions_N_per_m": 0.9, "outer_atoms_move_out_from_slab_middle_A": [{"Be": -0.86}, {"Be": -0.93}]}, "ground_state": {"method": "r²SCAN", "program": "dft", "energy_above_hull_meV_per_atom": 0, "magnetic_order": "none"}, "notes_on_the_results": {"notes": ["Once relaxed, the slab seems to have an electric field inside, which tilts its levels from one face to the other. So its levels are unreliable, and aren't given as values.", "Relaxing forms new As–As bonds of 2.50 Å.", "It moves As atoms by up to 1.2 Å, so the values are of a face that has rearranged, and may no longer end as it was cut.", "The slab has no gap, because its faces have states of their own or charge passes between them. Moments or a larger reconstruction could open a gap and lower the energy.", "The values leave out spin–orbit coupling, which takes the crystal's gap from 0.99 to 0.88 eV, and can move both band edges.", "Another cut of this face gives 1.15 J/m², as the mean of its two sides.", "Another cut of this face gives 1.03 J/m².", "The remaining notes are on the crystal's structure and ground state.", "At its size, the gap in r²SCAN is typically 20 to 40% too narrow, by our tests, and can be under half the real one."]}, "run_times": {"this_property": ["The learned potential PET-OMat, first guess at the structure, which DFT may not use (8 atoms): 7 s on 4 vCPUs (Intel Xeon).", "The learned potential PET-OMat, screening and relaxations of candidate slabs, 4 runs (at most 128 atoms): from 51 s (1 face) to 4.2 min (13 faces) on 16 vCPUs, summing to 7.2 min.", "r²SCAN relaxation in a fixed cell, 12 runs (cell with vacuum): from 18 s (24 atoms, 9 k-points, 5 steps) to 3.9 min (64 atoms, 24 k-points, 5 steps) on 16 vCPUs (AMD EPYC), summing to 15 min.", "r²SCAN single point, 25 runs: from 7 s (16 atoms, 90 k-points) to 4.0 min (48 atoms, 48 k-points, cell with vacuum) on 16 vCPUs, summing to 27 min.", "r²SCAN single point, 9 runs: from 8 s (8 atoms, 60 k-points) to 2.1 min (8 atoms, 1,040 k-points) on 4 vCPUs (AMD EPYC), summing to 5.8 min.", "r²SCAN single point with band energies, 3 runs (cell with vacuum): from 63 s (40 atoms, 25 k-points, bands at 20 k-points) to 2.5 min (64 atoms, 15 k-points, bands at 18 k-points) on 16 vCPUs (AMD EPYC), summing to 5.9 min.", "r²SCAN single point with band energies (8 atoms, 75 k-points, bands at 1 k-point): 5 s on 4 vCPUs (AMD EPYC).", "HSE06 single point with band energies, 2 runs (8 atoms, 75 k-points, bands at 1 k-point): 15 to 20 s each on 16 vCPUs (AMD EPYC).", "HSE06 single point, 4 runs (cell with vacuum): from 6.3 min (24 atoms, 9 k-points) to 38 min (48 atoms, 6 k-points) on 16 vCPUs (AMD EPYC), summing to 84 min.", "HSE06 single point, unfinished (48 atoms, 6 k-points, cell with vacuum): 5.0 h on 16 vCPUs (AMD EPYC).", "Together these used 118 vCPU-hours.", "These runs were for 7 cuts of its faces together."]}}